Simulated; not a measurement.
{"step": "Si–H + NH₃ → Si–NH₂ + H₂", "site": "a dangling bond on Si, backed by three O", "place": "3.6 Å into the amorphous SiO₂ from interface 2, strained Si₀.₅Ge₀.₅(001) under SiO₂", "stack": "SiO₂ on strained Si₀.₅Ge₀.₅(001)", "series": ["a molecule that takes the H off one passivated site (at H113, a dangling bond on Si, backed by three O) in a stack of SiO₂ on strained Si₀.₅Ge₀.₅(001), by the molecule", "the step X–H + NH₃ → X–NH₂ + H₂ (X is the site's own atom), at the dangling bonds in a stack of SiO₂ on strained Si₀.₅Ge₀.₅(001)", "X–H + NH₃ → X–NH₂ + H₂ (X is the site's own atom), at the dangling bond that H113 leaves in a stack of SiO₂ on Si(001) (model 3), and in stacks of the same bonding, by the channel's share of Ge"], "model": "The clean cell has 208 atoms and is 10.9 × 10.9 Å in the plane. It repeats 18 Å of Si₀.₅Ge₀.₅ and 12 Å of amorphous SiO₂, with no vacuum. In the plane the Si₀.₅Ge₀.₅ has r²SCAN's lattice constant of Si (a = 5.444 Å). The alloy is ordered, but its atoms that bond to the film's anions are all Si, and so are those that bear H. Its band edges are those of a 16-atom cell, which in r²SCAN lay within 0.06 eV (about 10% of the gap) of the mean of six random 64-atom ones. The film is one small, fully bonded network of about 2.2 g/cm³, which stands in for the glass. The channel's atoms with one, two and three bonds to O number 2, 5 and 2 at interface 1, and 2, 5 and 0 at interface 2. The cell has the bonds of a model of SiO₂ on Si(001). That is one of 48 networks that were annealed by switching bonds under a model of springs, with six H atoms on chosen sorts of site. The learned potential PET-MAD relaxed the lowest, and r²SCAN chose among eight for a low energy, a clean gap, a small field in the channel and a usual density. The cell was aged until 47 anneals and pushes with PET-MAD proposed nothing that r²SCAN put 0.01 eV lower. r²SCAN then relaxed its atoms and its period. A real interface has many local structures, and this is only one. The disorder of so small a cell leaves a built-in field of about 0.5 V/nm in the film, in HSE06, which shifts its levels with depth.", "method": "Plane-wave PAW DFT in our DFT code, with waves that fade out about a cutoff of 510 eV and end at 561, the one k-point (¼, ¼, ¼) and 0.01 eV of Gaussian smearing. A model of springs sketched routes for this step, with its possible partners and the sides from which they meet. A learned potential followed those, and proposed 4 routes. The meta-GGA r²SCAN took a single point at each one's top, and relaxed the ends of the lowest 3, with all atoms free in a fixed lattice. It ran a climbing-image nudged elastic band of five inner images on 2 of them, and the one with about the lowest top is given, with a preference for the named bonds and for low ends. The screened hybrid HSE06 then relaxed that route's ends and band again. The values in the double range-separated hybrid HISS are single points on HSE06's structures. The values in r²SCAN+rVV10 and the GGA RPBE are single points on r²SCAN's structures. The periodic images of each stage's fitted dipole are removed by this study's own model of layered dielectrics. Every functional's start, top and end were solved with a search for lower electronic states. This is one step at one site of one model, and another mechanism can be lower. The energies have no vibrations, tunnelling or temperature.", "known_errors": "Against 10 measured activation energies of H₂'s reaction with dangling bonds and of the H's loss, with zero-point terms, HSE06 was 0.35 eV off on average (16% of their size). That missed our marks, but beat predicting no change between like cases. The others' mean misses were: HISS 0.36 eV (17%), r²SCAN 0.39 eV (18%). At the Si and Ge of a channel, its barriers counted from H₂ in the gas were on average 0.33 eV too low (21%), and its energies to free an H atom 0.48 eV too high (18%). Some of the measured barriers count from H₂ dissolved in the oxide, which could move that first error by 0.1 eV (6%) either way. Those are all in Si, SiGe, SiC or SiO₂, and no other material's, passivant's or step's energy was checked. In 162 cases drawn at random, a wider search from another seed found a top over 0.1 eV lower in r²SCAN for 11, by up to 1.05 eV (65% of its barrier). In 124 cases, VASP's r²SCAN barrier on the same structures differed by 0.01 eV on average (0.9%).", "notes": ["In HSE06 the program warned that an end may lie above its minimum, which would make the barrier from it too low.", "In r²SCAN another route's start, with the reactants placed otherwise, lies 0.14 eV under this one's, so the barrier from there is that much higher.", "In r²SCAN another route's end, with the products placed otherwise, lies 0.14 eV under this one's, so the barrier from there is that much higher."], "conventions": "The reaction energy is the end's less the start's. Each is this route's own local minimum, with the reactants or the products side by side, and their lowest form can lie well under it. Atoms keep their numbers in the clean stack, but for added ones and the site's own H, which follow those, and z runs across the layers. Each near atom is given in one periodic image, so a bond may cross the cell's edge. An IAO charge is an atom's charge in our DFT code's intrinsic atomic orbitals.", "bonds_in_HSE06": {"broken": ["Si112–H209", "N210–H213"], "formed": ["Si112–N210", "H209–H213"]}, "barrier_eV": {"HSE06": 1.39, "HISS": 1.57, "r²SCAN": 1.39, "r²SCAN+rVV10": 1.38, "RPBE": 1.18}, "reverse_barrier_eV": {"HSE06": 1.63, "HISS": 1.81, "r²SCAN": 1.67, "r²SCAN+rVV10": 1.67, "RPBE": 1.51}, "reaction_energy_eV": {"HSE06": -0.24, "HISS": -0.25, "r²SCAN": -0.29, "r²SCAN+rVV10": -0.3, "RPBE": -0.33}, "eV over the neutral passivated site alone and NH₃ in the gas": {"start": {"HSE06": 0.21, "HISS": 0.15, "r²SCAN": 0.0, "r²SCAN+rVV10": -0.23, "RPBE": 0.68}, "top": {"HSE06": 1.61, "HISS": 1.72, "r²SCAN": 1.38, "r²SCAN+rVV10": 1.15, "RPBE": 1.86}, "end": {"HSE06": -0.02, "HISS": -0.09, "r²SCAN": -0.29, "r²SCAN+rVV10": -0.53, "RPBE": 0.35}}, "agreement_of_the_functionals": {"spread_of_the_barrier": "0.39 eV, or 28% of HSE06's barrier", "all_give_the_reaction_energy_one_sign": true}, "paths": {"HSE06": {"distance_along_it_angstrom": [0.0, 1.16, 2.67, 4.93, 6.4, 7.58, 8.69], "uncorrected_energy_eV": [0.0, -0.02, 0.1, 0.22, 1.39, -0.1, -0.24], "lengths_angstrom": {"Si112–H209": [1.46, 1.47, 1.48, 1.5, 1.78, 2.6, 2.92], "Si112–N210": [2.78, 2.16, 2.15, 2.02, 1.83, 1.7, 1.69], "H209–H213": [2.73, 2.45, 2.43, 2.24, 1.07, 0.74, 0.74], "N210–H213": [1.01, 1.01, 1.01, 1.02, 1.26, 2.2, 2.54]}}, "r²SCAN": {"distance_along_it_angstrom": [0.0, 0.16, 1.48, 3.06, 5.06, 6.67, 8.65], "uncorrected_energy_eV": [0.0, 0.0, 0.01, 0.15, 0.26, 1.39, -0.29], "lengths_angstrom": {"Si112–H209": [1.46, 1.46, 1.48, 1.48, 1.5, 1.78, 2.94], "Si112–N210": [2.9, 2.84, 2.16, 2.16, 2.02, 1.84, 1.69], "H209–H213": [2.95, 2.85, 2.45, 2.39, 2.25, 1.09, 0.74], "N210–H213": [1.01, 1.01, 1.01, 1.01, 1.02, 1.26, 2.54]}}}, "hydrogen's_vibrations_in_r²SCAN": {"moving_atoms_with_all_others_held": ["H209", "H213"], "harmonic_modes_per_cm": {"start": [791, 831, 908, 1277, 2294, 3474], "top": ["1320i", 824, 955, 1442, 1655, 1828], "end": [298, 363, 398, 479, 597, 4443]}, "zero_point_energy_to_add_eV": {"barrier": {"H": -0.178, "D": -0.126}, "reverse_barrier": {"H": 0.008, "D": 0.005}, "reaction_energy": {"H": -0.186, "D": -0.131}}}, "rates": {"about": "Estimates as (kT/h) exp(−barrier/kT), with any zero-point term above, and with no entropy or tunnelling. They are for atoms that already lie as at that end, so the supply of a reactant isn't in them. A barrier under 0.15 eV has none, nor has a path with no top between its ends, or an end that is held or that lies over a dip. The isotope ratio is from the harmonic partition functions of the modes above. An error of 0.1 eV is a factor of 18 at 125 °C, and of 6 at 400 °C.", "forward at 125 °C": {"log10_per_second": {"HSE06": -2.4, "HISS": -4.7, "r²SCAN": -2.4, "r²SCAN+rVV10": -2.3, "RPBE": 0.2}, "spread_in_decades": 4.9, "rate_over_that_with_D_for_every_moving_H": 4.9}, "forward at 400 °C": {"log10_per_second": {"HSE06": 4.1, "HISS": 2.7, "r²SCAN": 4.1, "r²SCAN+rVV10": 4.1, "RPBE": 5.6}, "spread_in_decades": 2.9, "rate_over_that_with_D_for_every_moving_H": 2.7}, "reverse at 125 °C": {"log10_per_second": {"HSE06": -7.8, "HISS": -10.1, "r²SCAN": -8.3, "r²SCAN+rVV10": -8.3, "RPBE": -6.3}, "spread_in_decades": 3.8, "rate_over_that_with_D_for_every_moving_H": 1.8}, "reverse at 400 °C": {"log10_per_second": {"HSE06": 0.9, "HISS": -0.5, "r²SCAN": 0.6, "r²SCAN+rVV10": 0.6, "RPBE": 1.8}, "spread_in_decades": 2.3, "rate_over_that_with_D_for_every_moving_H": 1.9}}, "electrons_in_HSE06": {"gap of Si₀.₅Ge₀.₅, eV": 0.74, "start": {"iao_charges": {"H209": -0.17, "N210": -0.85, "H211": 0.3, "H212": 0.29, "H213": 0.3, "Si112": 1.57}, "localised orbitals over the valence edge of Si₀.₅Ge₀.₅": [{"eV": -2.72, "spin": "both", "filling": 1.0, "largest_shares": {"N210": 0.48}}]}, "top": {"iao_charges": {"H209": -0.28, "N210": -0.87, "H211": 0.34, "H212": 0.34, "H213": 0.25, "Si112": 1.69}, "localised orbitals over the valence edge of Si₀.₅Ge₀.₅": [{"eV": -2.32, "spin": "both", "filling": 1.0, "largest_shares": {"H209": 0.26, "N210": 0.12, "H213": 0.06, "O199": 0.05}}]}, "end": {"iao_charges": {"H209": -0.03, "N210": -1.0, "H211": 0.33, "H212": 0.33, "H213": 0.03, "Si112": 1.77}, "localised orbitals over the valence edge of Si₀.₅Ge₀.₅": [{"eV": -2.87, "spin": "both", "filling": 1.0, "largest_shares": {"N210": 0.59}}]}}, "ends_in_HSE06": {"start": [{"atom": "H209", "bonds_angstrom": {"Si112": 1.459}}, {"atom": "N210", "bonds_angstrom": {"H213": 1.009, "H211": 1.011, "H212": 1.012}, "bond_angles_degrees": [104.7, 105.3, 105.5]}, {"atom": "H211", "bonds_angstrom": {"N210": 1.011}}, {"atom": "H212", "bonds_angstrom": {"N210": 1.012}}, {"atom": "H213", "bonds_angstrom": {"N210": 1.009}}, {"atom": "Si112", "bonds_angstrom": {"H209": 1.459, "O195": 1.625, "O199": 1.626, "O151": 1.663}, "bond_angles_degrees": [100.6, 103.2, 109.6, 112.3, 112.6, 117.2]}], "end": [{"atom": "H209", "bonds_angstrom": {"H213": 0.74}}, {"atom": "N210", "bonds_angstrom": {"H211": 1.007, "H212": 1.008, "Si112": 1.689}, "bond_angles_degrees": [111.0, 119.1, 120.6]}, {"atom": "H211", "bonds_angstrom": {"N210": 1.007}}, {"atom": "H212", "bonds_angstrom": {"N210": 1.008}}, {"atom": "H213", "bonds_angstrom": {"H209": 0.74}}, {"atom": "Si112", "bonds_angstrom": {"O195": 1.625, "O199": 1.626, "O151": 1.64, "N210": 1.689}, "bond_angles_degrees": [105.4, 106.2, 108.7, 110.1, 112.8, 113.6]}]}, "near_atoms_in_HSE06_angstrom": {"start": {"H213": [-1.83, 1.09, -1.83], "H209": [-0.06, -0.57, -0.59], "N210": [-2.04, 0.12, -1.97], "Si112": [-0.92, -1.66, -0.14], "H211": [-1.44, -0.19, -2.72], "H212": [-2.98, 0.11, -2.35], "O178": [0.06, 2.46, 0.82], "O199": [-2.01, -1.17, 0.96], "O151": [0.14, -2.73, 0.56], "O202": [2.3, 1.26, 1.25], "O195": [-1.58, -2.6, -1.29], "O143": [2.34, -2.25, -0.78], "Si133": [1.51, 2.64, 1.51], "O162": [-2.34, 2.57, -0.32], "Si142": [-1.04, 3.42, 0.12], "O161": [2.02, -0.86, 2.83], "Si129": [-2.92, -0.35, 2.01], "Si120": [3.07, 0.04, 1.99], "Si130": [1.44, -3.42, -0.08], "O154": [-2.06, 0.1, 3.3], "H111": [-0.59, 2.08, 3.24], "H115": [-1.09, 3.24, -2.73], "O148": [-0.35, 4.05, -1.19], "Si136": [-3.82, 2.06, 0.16], "Si1": [-1.2, 1.16, 4.19], "O114": [-1.52, 2.75, -3.43], "O205": [0.34, -2.78, 3.67], "Si121": [-2.4, -3.09, -2.57], "Si4": [1.41, -1.62, 4.15], "O145": [-2.29, -2.02, -3.78], "O150": [-4.67, 1.29, -0.98], "Si141": [5.0, 1.01, -2.0], "Si134": [-3.04, -1.69, -5.16], "O192": [-2.38, -0.34, -5.76], "O149": [-5.21, 0.7, -3.43], "O179": [-4.61, -1.4, -4.88]}, "top, those over 0.1 Å from the start": {"H213": [0.0, 0.0, 0.0], "H209": [-0.04, -0.46, 0.97], "N210": [-0.33, -0.29, -1.18], "Si112": [-0.95, -1.59, -0.06], "H211": [0.46, -0.57, -1.76], "H212": [-0.99, 0.24, -1.74], "O199": [-2.26, -1.13, 0.82], "O151": [0.14, -2.71, 0.45], "O195": [-1.72, -2.54, -1.19], "H115": [-1.12, 3.08, -2.68], "O114": [-1.48, 2.58, -3.41]}, "end, those over 0.1 Å from the start": {"H213": [0.02, 0.21, 1.43], "H209": [0.08, -0.21, 2.04], "N210": [-0.36, -0.42, -1.0], "Si112": [-1.06, -1.71, -0.18], "H211": [0.54, -0.54, -1.44], "H212": [-0.92, 0.23, -1.52], "O151": [0.13, -2.65, 0.44], "O195": [-1.91, -2.69, -1.16], "O161": [2.16, -0.9, 2.88], "H115": [-1.12, 3.09, -2.7], "O114": [-1.51, 2.6, -3.43]}}, "other_routes_in_r²SCAN": ["Its top lies 0.08 eV over the given one's."], "run_times": ["r²SCAN relaxation in our DFT code (208 atoms): 57 s on 16 vCPUs (AMD EPYC).", "r²SCAN single point with a search for lower states in our DFT code, 4 runs (208 to 212 atoms): 113 to 241 s each on 16 vCPUs (AMD EPYC, Intel Xeon).", "sketches of the reaction's routes from a model of springs: 5 s on 2 vCPUs (AMD EPYC).", "searches for saddles and their ends with a learned potential, and not DFT (212 atoms): 42 s on one shared H100.", "r²SCAN single point in our DFT code, 4 runs (212 atoms): 30 to 53 s each on 16 vCPUs (AMD EPYC, AMD EPYC 9755, Intel Xeon).", "r²SCAN relaxation of a reaction's end in our DFT code, 6 runs (212 atoms): 111 to 171 s each on 16 vCPUs (AMD EPYC, AMD EPYC 9755, Intel Xeon 6975P-C).", "r²SCAN elastic band in our DFT code, 2 runs (212 atoms): 1,823 to 4,947 s each on 16 vCPUs (AMD EPYC, Intel Xeon).", "HSE06 relaxation in our DFT code (208 atoms): 292 s on 16 vCPUs (AMD EPYC).", "HSE06 single point with a search for lower states in our DFT code (208 atoms): 31 s on one H200.", "HSE06 relaxation of a reaction's end in our DFT code, 2 runs (212 atoms): 354 to 663 s each on 16 vCPUs (Intel Xeon 6975P-C).", "HSE06 elastic band in our DFT code (212 atoms): 2,716 s on 32 vCPUs (AMD EPYC).", "HSE06 single point with a search for lower states in our DFT code, 3 runs (212 atoms): 33 to 35 s each on one H100.", "HISS single point with a search for lower states in our DFT code, 4 runs (208 to 212 atoms): 48 to 64 s each on one H100.", "RPBE single point with a search for lower states in our DFT code, 4 runs (208 to 212 atoms): 69 to 197 s each on 16 vCPUs (AMD EPYC, Intel Xeon).", "r²SCAN+rVV10 single point with a search for lower states in our DFT code, 4 runs (208 to 212 atoms): 102 to 351 s each on 16 vCPUs (AMD EPYC, Intel Xeon).", "r²SCAN displacements of hydrogen in our DFT code, 3 runs (212 atoms): 240 to 584 s each on 16 vCPUs (AMD EPYC, Intel Xeon)."]}